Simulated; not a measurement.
{"series": "Selective deposition: Hf(NMe₂)₄ [tetrakis(dimethylamido)hafnium], with no inhibitor, on two surfaces. The first is bare W(110), and the second is each member in turn", "what_changes": "the second surface", "about": "These values are gathered from the members' own records, and the series may have further members that aren't given here. A pair of members is compared in the methods that have both. The methods disagree on it if two put it in opposite orders, each by more than any stated margin, and it's otherwise too close to tell if one is within that margin. Signs are counted likewise. A percentage is null where the mean size is within the margin. Agreement between methods doesn't show that they're right.", "quantities": [{"quantity": "log₁₀ of the precursor's uptake on the first surface over that on the second, at 250 °C"}, {"quantity": "the precursor's binding energy on the first clean surface less that on the second, in eV, which is negative where the first binds it more strongly", "methods_and_checks": ["Plane-wave PAW DFT, on periodic slabs. Learned potentials quenched any glass and proposed the poses and paths, and r²SCAN+rVV10 refined the lowest, so it gives the structures, bond lengths and charges. The other functionals' energies are single points on those structures, with hybrids only where the slab has a gap. A lower pose or path may exist, and only a few sorts of first reaction were searched. This method's transition states missed our check against measurements: r²SCAN+rVV10 put 18 of 19, mostly of small molecules on silicon and metals, lower against the gas than experiments do, and was off by 0.38 eV on average (76% of their mean size, or 3.7 decades in a rate at 250 °C), and rev-vdW-DF2 by 0.30 eV (59%). A second check judged r²SCAN+rVV10's mean errors by pass marks that we fixed beforehand. Its measurements are mostly of small molecules, and its desorptions mostly of weakly bound ones, near 200 K. The 55 free-energy barriers to desorption from metals were 22% off, mostly too high, which passes, but is no better than guessing one value for all (rev-vdW-DF2 was 30% off, mostly too low, and misses). Without Au and Ag r²SCAN+rVV10's error is 32%, which would miss. The 31 on bare oxides and graphite were 18% off, which passes (rev-vdW-DF2 was 29% off, and misses). The 20 prefactors of desorption were 1.5 decades off, mostly too high, which only just passes, but is no better than guessing one value for all. The 16 free-energy barriers to a first reaction on metals were 26% off, mostly too low, which misses (rev-vdW-DF2 was 26% off, mostly too low, and misses). The 14 free-energy barriers to a layer's decomposition on metals were 51% off, mostly too high, which misses, and is no better than guessing one value for all (rev-vdW-DF2 was 50% off, and misses). The worst was four times too high, in a perfect layer that left its fragments no free site, and 3 more layers gave no value. The 10 chances that a precursor reacts at a collision were 4.2 decades off, too high in 8, which misses, and is no better than guessing one value for all (rev-vdW-DF2 was 4.0 decades off, too high in 8, and misses). About half of those references are our estimates from the dose that saturates a face, whereas the calculation is for its best site. The 12 chances that H₂ or CH₄ reacts at a collision with a metal were 1.6 decades off, too high in 12, which passes (rev-vdW-DF2 was 1.0 decades off, too high in 10, and passes). The 43 full layers' densities were 27% off, which misses. On metals the outcome was right for 42 of 43 molecules that react on heating, and 18 of 27 that leave whole, which misses. Another 5 of its slowest cases hadn't ended. No rate was checked for a precursor of Mo, Ru or Hf, on a native oxide, or for any precursor on a layer. These are calculated steps on ideal slabs, and no forecast of whether or where a film grows, even where the methods agree. A rule that we built on such steps called 22 of 50 published cases of selective deposition rightly (44%), where always saying “no selectivity” gets 25."], "members": [{"member": "AlN(0001), with NH₂ on three in four of the top Al atoms and NH₃ on the rest", "r²SCAN+rVV10": -3.23, "rev-vdW-DF2": -2.78, "optB88-vdW": -2.38}, {"member": "GaN(0001), with OH on three in four of the top Ga atoms and H₂O on the rest", "note": "Its binding on GaN has these doubts. The search for poses also met a reacted state (Hf(NMe₂)₄ → HfC₈H₂₄N₄(H₂)*, with what it took from the face in brackets) at about -3.1 eV in r²SCAN+rVV10, below the bound molecule and every product on the surface that is given. No path to it is given, so the molecule may be held more firmly than these values and rates suggest.", "r²SCAN+rVV10": -2.92, "rev-vdW-DF2": -2.63, "optB88-vdW": -2.2}, {"member": "aminated monoclinic HfO₂(001), with 3.8 bridging NH₂ and 3.8 bridging OH per nm²", "note": "Its binding on nitrided HfO₂ has these doubts. The bound molecule comes within 2.5 Å of its periodic image, so its energy includes that contact.", "r²SCAN+rVV10": -2.47, "rev-vdW-DF2": -2.45, "optB88-vdW": -1.99}, {"member": "amorphous HfO₂ with 6.7 F per nm²", "rev-vdW-DF2": -1.11, "optB88-vdW": -0.61}, {"member": "amorphous HfO₂ with 6.7 OH per nm²", "note": "Its binding on HfO₂ has these doubts. The face has rearranged under the bound molecule, in that 1 of its Hf–O bonds parted. The binding includes that, and no barrier to it was searched for.", "r²SCAN+rVV10": -1.83, "rev-vdW-DF2": -1.58, "optB88-vdW": -1.22}, {"member": "amorphous InGaZnO₄ with 6.9 OH per nm²", "note": "Its binding on InGaZnO₄ has these doubts. The search for poses also met a reacted state (Hf(NMe₂)₄ → HfC₈H₂₄N₄(H)*, with what it took from the face in brackets) at about -3.7 eV in r²SCAN+rVV10, below the bound molecule and every product on the surface that is given. No path to it is given, so the molecule may be held more firmly than these values and rates suggest.", "r²SCAN+rVV10": -1.22, "rev-vdW-DF2": -1.04, "optB88-vdW": -0.54}, {"member": "amorphous Si₂N₂O with 1.7 NH₂, 3.4 OH and 3.4 NH per nm²", "note": "Its binding on Si₂N₂O has these doubts. The bound molecule comes within 2.9 Å of its periodic image, so its energy includes that contact. The bound molecule has a bond far longer than in the gas (Hf–N, by 21%), so it's only loosely called whole.", "r²SCAN+rVV10": -2.47, "rev-vdW-DF2": -2.3, "optB88-vdW": -1.91}, {"member": "amorphous Si₃N₄ with 4.3 F and 4.3 NH per nm²", "r²SCAN+rVV10": -2.62, "rev-vdW-DF2": -2.23, "optB88-vdW": -1.87}, {"member": "amorphous Si₃N₄ with 4.3 NH₂ and 4.3 NH per nm²", "note": "Its binding on Si₃N₄ has these doubts. The bound molecule has a bond far longer than in the gas (Hf–N, by 20%), so it's only loosely called whole.", "r²SCAN+rVV10": -2.77, "rev-vdW-DF2": -2.44, "optB88-vdW": -2.07}, {"member": "amorphous Ta₂O₅ with 4.7 OH per nm²", "r²SCAN+rVV10": -1.81, "rev-vdW-DF2": -1.58, "optB88-vdW": -1.18}, {"member": "amorphous TiO₂ with 4.1 OH per nm²", "r²SCAN+rVV10": -1.51, "rev-vdW-DF2": -1.41, "optB88-vdW": -1.0}, {"member": "bare amorphous HfO₂", "note": "Its binding on bare HfO₂ has these doubts. The bound molecule has a bond far longer than in the gas (Hf–N, by 22%), so it's only loosely called whole.", "r²SCAN+rVV10": -0.1, "rev-vdW-DF2": -0.12, "optB88-vdW": 0.33}, {"member": "chlorinated monoclinic HfO₂(-111), with 2.3 terminal Cl and 6.9 bridging Cl per nm²", "r²SCAN+rVV10": -3.28, "rev-vdW-DF2": -2.78, "optB88-vdW": -2.42}, {"member": "hydroxylated monoclinic HfO₂(-111), with 2.3 terminal OH and 2.3 bridging OH per nm²", "r²SCAN+rVV10": -0.89, "rev-vdW-DF2": -1.01, "optB88-vdW": -0.57}, {"member": "hydroxylated monoclinic ZrO₂(-111), with 4.5 bridging OH per nm²", "note": "Its binding on ZrO₂ has these doubts. The face has rearranged under the bound molecule, in that 1 of its Zr–O bonds parted. The binding includes that, and no barrier to it was searched for.", "r²SCAN+rVV10": -1.03, "rev-vdW-DF2": -1.06, "optB88-vdW": -0.62}, {"member": "hydroxylated wurtzite ZnO(0001), with 5.6 bridging OH per nm²", "note": "Its binding on ZnO has these doubts. The face has rearranged under the bound molecule, in that 6 of its Zn–O bonds parted. The binding includes that, and no barrier to it was searched for.", "r²SCAN+rVV10": -0.48, "rev-vdW-DF2": -0.56, "optB88-vdW": -0.08}, {"member": "methylated amorphous SiO₂ (a model of SiOCH), with 2.8 Si–CH₃ and 1.4 OH per nm²", "r²SCAN+rVV10": -2.78, "rev-vdW-DF2": -2.41, "optB88-vdW": -1.99}, {"member": "β-Si₃N₄(0001) with 6.0 Cl and 6.0 NH per nm²", "r²SCAN+rVV10": -3.41, "rev-vdW-DF2": -2.9, "optB88-vdW": -2.57}, {"member": "β-Si₃N₄(0001) with 6.0 OH and 6.0 NH per nm²", "r²SCAN+rVV10": -2.98, "rev-vdW-DF2": -2.55, "optB88-vdW": -2.18}, {"member": "β-Si₃N₄(0001) with 6.0 Si–H and 6.0 NH per nm²", "r²SCAN+rVV10": -3.18, "rev-vdW-DF2": -2.76, "optB88-vdW": -2.4}]}]}